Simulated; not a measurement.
{"what": "The passage of one P atom through monolayer h-BN with a six-atom hole (one ring).", "series": ["Non-metal atoms through monolayer h-BN with a six-atom hole (one ring) (the atom changes)", "P atoms through openings in monolayer h-BN (the opening changes)", "P atoms through sheets with a six-atom hole (one ring) (the sheet changes)"], "method": "Plane-wave PAW DFT in VASP 6.6.1, with Gaussian smearing of 0.01 eV, and a correction of the energy for the cell's dipole. Structures, and every value that names no other method, are from r²SCAN+rVV10 on Γ alone, at its own lattice constant. Structures, paths and vibrations are on quicker settings (450 eV, coarser grids and softer datasets), and the values under energies are single points at 500 eV. At each minimum and top the next lower total moment was tried too. So was the next higher, if the free guest and the empty sheet have that much, if moments were opposed, or if the gap for turning a spin was under 1.2 eV. Where a low-lying state had two or more unpaired electrons on separate atoms, one start with those opposed was tried as well. The values of HSE06+D3(BJ), rev-vdW-DF2, RPBE+D3(0) are single points at those structures, from r²SCAN+rVV10's lowest spin state and any of another total within 0.4 eV, and not their own minima or saddles. D3 is added by the library dftd3, with no three-body term. The periodic cell is neutral, with one guest, and the sheet free-standing, with no substrate or field. Spin is collinear, with no spin–orbit coupling. Energies are static, with no zero-point or thermal terms, except where they say so.", "search": "The learned potential PET-MAD-S 1.6 proposed the structures: it dropped the atom on up to ten spots of each face (or of one, where they're alike) and put it at 16 random places in the sheet, all within 3.5 Å of the defect's middle. The minima and tops given here were then relaxed in r²SCAN+rVV10, with every atom free and the cell fixed, by our own optimiser. A hop's images were roughly relaxed across it, each with a spring to its proposed place, and its saddle was then converged with no spring. A saddle's order was tested only in the guest's own vibrations. The atom was also dropped into the widest channel in r²SCAN+rVV10 itself, and straight over the potential's best landing if that lay within the sheet and no other drop had reached it. The path is the lowest over all those hops, which may be joined through copies by symmetry. Hops that looked far lower than the highest weren't climbed. No path was tried on which the atom stays behind in place of one of the sheet's, or carries one away, so a lower route may exist.", "lab_check": "This kind missed its only measured barrier: r²SCAN+rVV10 gives 4.2 eV for H through flat graphene, four times the 1.0 eV that one lab infers for it (Sun et al., arXiv:1912.09220), perhaps of another process. H's binding to graphene is within 3% of a value inferred from its lifetime on graphite, and Si's bond in graphene's vacancy within 4% of its imaged length. Six of seven observed sites or moments are right. The exception is H on h-BN, which is seen on B in a thin film, and here rests unbonded. Nothing is checked for the chalcogenides, or for a barrier at a defect.", "known_errors": "The search can miss a lower path or minimum. Two random cases that were searched again, harder and from another seed, gave the same within 1 meV, which is too few to say how often. The cell's size is still untested for atoms. The other functionals are at the main one's lattice constant, so part of their spread is strain. In graphene and h-BN, RPBE gains about 0.8 eV for each Å by which the sheet's bonds lengthen in all, which can be most of a low barrier, and rev-vdW-DF2 a third of that. ", "definitions": "A minimum counts if the guest has pulled none of the sheet's atoms from its place and lies within 4.3 Å of the defect's axis, or else only where no other was found. A landing is the lowest such one that an atom dropped from that side relaxed into, which can lie within the sheet, or any lower one on the paths at over 0.5 Å from the middle on that side, if the way from there has the same top. A barrier is the path's top over that landing, so it leaves out the energy to get away again afterwards. The binding energy is the free atom's and the empty sheet's, less that of the deepest minimum that counts, which needn't lie on the path. A height is over the sheet's middle plane, as that lies about the atom. ", "empty_sheet": {"cell": "B33N33", "lattice_constant_A": 2.498, "faces_are_alike": true, "widest_straight_channel_radius_to_the_nuclei_A": 2.83, "buckling_A": 0.04, "cell_moment_muB": 0, "gap_between_the_cells_levels_at_Γ_eV": {"r²SCAN+rVV10": 3.07, "HSE06+D3(BJ)": 3.99}, "about": "It was relaxed from the lowest form that an earlier search, in our DFT code, had found from starts near the plain cut. One whose atoms have hopped to other sites could be lower.", "largest_move_as_the_opening_relaxed_A": 0.34}, "free_atom_moment_muB": {"r²SCAN+rVV10": 3.0, "HSE06+D3(BJ)": 3.0, "rev-vdW-DF2": 3.0, "RPBE+D3(0)": 3.0}, "outcome": "From above the atom relaxes as far as it does from below, so no barrier was found on the way in. What holds it back is the depth of its minimum. In r²SCAN+rVV10 the opening holds the atom 5.4 eV more tightly than the perfect sheet's face does, so getting away costs more than passing.", "energies": {"barrier_from_above_eV": {"r²SCAN+rVV10": 0.0}, "binding_energy_eV": {"r²SCAN+rVV10": 5.53, "HSE06+D3(BJ)": 5.62, "rev-vdW-DF2": 5.66, "RPBE+D3(0)": 5.36}, "deepest_minimum_over_an_adatom_on_the_perfect_sheet_eV": {"r²SCAN+rVV10": -5.39, "HSE06+D3(BJ)": -5.45, "rev-vdW-DF2": -5.5, "RPBE+D3(0)": -5.22}}, "agreement": {"binding_energy": "The 4 functionals span 0.30 eV (5% of r²SCAN+rVV10's value), and agree on the sign."}, "landing_from_above": {"height_A": -0.01, "nearest_neighbours_A": {"N": [1.75], "B": [2.02]}, "moment_in_the_guest's_paw_sphere_muB": 0.35, "guest_bader_charge_e": 0.47, "largest_move_of_a_sheet_atom_A": 0.37, "cell_moment_muB": {"r²SCAN+rVV10": 1.0, "HSE06+D3(BJ)": 1.0, "rev-vdW-DF2": 1.0, "RPBE+D3(0)": 1.0}, "gap_between_the_cells_levels_at_Γ_eV": {"r²SCAN+rVV10": 1.72, "HSE06+D3(BJ)": 2.37}}, "held_in_the_widest_channel": {"about": "In r²SCAN+rVV10 on the quicker settings, with the atom held at the height at which that is narrowest, and all else roughly relaxed on a spring. It needn't be a minimum or a saddle.", "over_the_free_atom_eV": -1.79}, "structures": {"about": "Cartesian positions in Å, from r²SCAN+rVV10, of the guest and then of 24 of the sheet's atoms about its way.", "cell": [[14.99, 0.0, 0.0], [-7.495, 12.982, 0.0], [0.0, 0.0, 14.0]], "empty": ["B -1.15 3.59 0.01", "N 0.00 2.83 0.00", "N -1.24 5.05 0.01", "B 2.53 -2.79 0.01", "N 2.45 -1.42 0.00", "B 2.79 1.61 -0.01", "N 3.76 0.70 -0.01", "B 1.15 3.59 -0.01", "N 2.48 2.91 -0.02", "N 1.24 5.05 -0.01", "B 3.68 -0.80 0.00", "N 5.00 -1.45 0.00", "B 5.03 1.44 -0.01", "B 3.76 3.64 -0.02", "N -3.76 0.70 0.01", "B -2.53 -2.79 -0.01", "N -1.28 -3.61 0.00", "B -3.68 -0.80 0.00", "N -2.45 -1.42 0.00", "B -2.79 1.61 0.01", "B -3.76 3.64 0.02", "N -2.48 2.91 0.02", "B 0.00 -3.22 0.00", "N 1.28 -3.61 0.01"], "landing_from_above": ["P 0.44 1.16 0.00", "B -1.15 3.58 0.00", "N 0.10 2.87 0.01", "N -1.21 5.02 0.00", "B 2.53 -2.80 -0.02", "N 2.42 -1.43 -0.02", "B 2.43 1.51 0.01", "N 3.65 0.75 0.00", "B 1.30 3.67 0.01", "N 2.53 2.94 0.02", "N 1.27 5.09 0.01", "B 3.63 -0.74 -0.01", "N 4.96 -1.43 -0.01", "B 4.93 1.44 0.01", "B 3.78 3.64 0.02", "N -3.76 0.69 0.01", "B -2.53 -2.78 0.00", "N -1.27 -3.60 -0.01", "B -3.70 -0.80 0.01", "N -2.46 -1.41 0.00", "B -2.71 1.53 0.01", "B -3.74 3.60 0.00", "N -2.43 2.86 0.00", "B 0.02 -3.22 -0.02", "N 1.29 -3.63 -0.03"]}, "run_times": ["r²SCAN+rVV10 relaxations of the perfect sheet's unit in VASP, at eight lattice constants (2 atoms): 412 s on 8 vCPUs (AMD EPYC).", "r²SCAN+rVV10 relaxation in VASP, with any trials of other spin states, 6 runs (66 to 67 atoms): 265 to 8,473 s each on 16 vCPUs (AMD EPYC).", "a search for resting places and paths, by the learned potential PET-MAD-S 1.6 (67 atoms): 148 s on 8 vCPUs (AMD EPYC).", "r²SCAN+rVV10 relaxation of one image across its path, in VASP (67 atoms): 2,001 s on 16 vCPUs (AMD EPYC).", "single points in VASP, with any trials of other spin states, by r²SCAN+rVV10, rev-vdW-DF2, RPBE+D3(0), 2 runs (66 to 67 atoms): 318 to 2,030 s each on 16 vCPUs (AMD EPYC).", "single points in VASP, with any trials of other spin states, by r²SCAN+rVV10, HSE06+D3(BJ), 2 runs (66 to 67 atoms): 287 to 1,112 s each on 32 vCPUs (AMD EPYC, Intel Xeon).", "single points in VASP, with any trials of other spin states, by r²SCAN+rVV10, rev-vdW-DF2, RPBE+D3(0) (1 atoms): 434 s on 8 vCPUs (AMD EPYC).", "single points in VASP, with any trials of other spin states, by r²SCAN+rVV10, HSE06+D3(BJ) (1 atoms): 282 s on 8 vCPUs (AMD EPYC).", "single points in VASP, with any trials of other spin states, by r²SCAN+rVV10 (1 atoms): 112 s on 8 vCPUs (AMD EPYC)."]}